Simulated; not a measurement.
{"formula": "C12H13N3O4", "space_group": "Cc", "property": "relaxed structure and formation energy", "method": {"name": "r²SCAN+rVV10", "program": "dft", "known_error": "On molecular and organic crystals with hydrogen in our tests, none with a Hubbard U, it put 14 formation energies 0.1 eV per atom below their measured enthalpies, and made volumes 5% too small, on average. Its competing phases and elements may have used any of our builds. Put on one zero, their energies agreed within 0.13 meV per atom in nine of ten, but about one magnetic run in fifty ended in another state."}, "notes": ["The hull is built from a list of measured and predicted phases of these elements, in the same method. Most of those were relaxed by a learned potential and then loosely by DFT, which in a few left the potential's cell as it was.", "The formation energy leaves out zero-point energy, which matters with so much hydrogen, and in our tests those of compounds rich in N–H bonds lay 0.06 to 0.19 eV per atom below their measured enthalpies.", "The cohesive energy is relative to free atoms, and not to free molecules.", "An organic compound can lie far above the hull and still keep, since its bonds change only over high barriers.", "The groups are judged by their atoms' distances, and leave out bonds to metals.", "A label such as C1 counts that element's sites, in the structure's order.", "The formation energy is relative to graphite, H₂ molecules, O₂ molecules and N₂ molecules.", "Our list of phases has no other structure of this formula, so none was compared.", "In a crystal of molecules, the gap in r²SCAN+rVV10 was typically 35 to 45% narrower than by G₀W₀ in our tests."], "values": {"formation_energy_eV_per_atom": -0.198, "energy_above_hull_meV_per_atom": 303, "cohesive_energy_eV_per_atom": 4.84, "band_gap_eV": 3.15, "gap_is_direct": false, "least_direct_gap_eV": 3.17, "density_g_per_cm3": 1.48, "volume_Å3_per_atom": 9.24, "magnetic_order": "none", "covalent_groups_of_non_metals_per_formula_unit": {"C12H13N2O": 1, "NO3": 1}, "dimensions_of_bonding": 0, "is_polar": true, "nearest_neighbours_Å": {"H–O": 0.99, "H–N": 1.02, "C–H": 1.08, "O–N": 1.24, "C–N": 1.33, "C–O": 1.35, "C–C": 1.36}, "neighbours": {"C1": "2 H at 1.09 and 1.10 Å (106° apart), 1 N at 1.44 Å and 1 C at 1.51 Å (N–C–C 115°)", "C2, C3, C4, C5, C6 and C10": "1 H at 1.08 Å and 2 C at 1.36 to 1.42 Å (C–C–C 119 to 121°)", "C7 and C11": "1 H at 1.08 Å, 1 N at 1.35 Å and 1 C at 1.36 to 1.37 Å (N–C–C 121 to 122°)", "C8": "1 O at 1.35 Å and 2 C at 1.40 Å", "C9": "3 C (1 at 1.39, 1 at 1.40 and 1 at 1.51 Å)", "C12": "1 N at 1.33 Å and 2 C at 1.42 Å", "H1, H2, H3, H4, H6, H7, H8, H9, H11 and H13": "1 C at 1.08 to 1.10 Å", "H5": "1 N at 1.02 Å, facing 1 O at 2.00 Å (N–H···O 161°)", "H10": "1 N at 1.03 Å, facing 1 O at 1.74 Å (N–H···O 167°)", "H12": "1 O at 0.99 Å, facing 1 O at 1.76 Å (O–H···O 174°)", "O1, O2 and O3": "1 N at 1.24 to 1.26 Å", "O4": "1 H at 0.99 Å and 1 C at 1.35 Å", "N1 and N3": "1 H at 1.02 to 1.03 Å and 2 C at 1.33 to 1.44 Å (C–N–C 121 to 125°)", "N2": "3 O (1 at 1.24 and 2 at 1.26 Å)"}, "lowest_mixture_of_other_formulas": [{"formula": "C", "share_of_atoms": 0.344}, {"formula": "(NH4)2CO3·H2O", "space_group": "Pnma", "share_of_atoms": 0.266, "formation_energy_eV_per_atom": -0.855, "structure_is_from": "OQMD"}, {"formula": "NH3·H2O", "space_group": "Pbca", "share_of_atoms": 0.219, "formation_energy_eV_per_atom": -0.675}, {"formula": "NH4CH2O2N", "space_group": "Ibam", "share_of_atoms": 0.172, "formation_energy_eV_per_atom": -0.731, "structure_is_from": "the Materials Project"}], "energy_above_that_mixture_meV_per_atom": 303}, "structure": {"cell": {"a": 13.028, "b": 12.951, "c": 9.257, "beta": 130.78}, "sites": [["C", "4a", 0, 0.0226, 0], ["C", "4a", -0.0001, 0.3105, 0.0385], ["C", "4a", 0.1182, 0.386, 0.7632], ["C", "4a", 0.1519, 0.4815, 0.8531], ["C", "4a", 0.2091, 0.3336, 0.7586], ["C", "4a", 0.276, 0.4736, 0.432], ["C", "4a", 0.3027, 0.2072, 0.1503], ["C", "4a", 0.3355, 0.377, 0.845], ["C", "4a", 0.3675, 0.4759, 0.9264], ["C", "4a", 0.3599, 0.2961, 0.2538], ["C", "4a", 0.4394, 0.1044, 0.4258], ["C", "4a", 0.4616, 0.2895, 0.4553], ["H", "4a", 0.0062, 0.018, 0.8875], ["H", "4a", 0.0204, 0.3511, 0.6952], ["H", "4a", 0.0777, 0.319, 0.1913], ["H", "4a", 0.0852, 0.023, 0.6187], ["H", "4a", 0.0914, 0.1399, 0.2104], ["H", "4a", 0.082, 0.4777, 0.3589], ["H", "4a", 0.1822, 0.2595, 0.6877], ["H", "4a", 0.2245, 0.2076, -0.0034], ["H", "4a", 0.3019, 0.3982, 0.4987], ["H", "4a", 0.3004, 0.0488, 0.1489], ["H", "4a", 0.3244, 0.3695, 0.1801], ["H", "4a", 0.4011, 0.2581, 0.8022], ["H", "4a", 0.4657, 0.0265, 0.4811], ["O", "4a", 0.2266, 0.2094, 0.4623], ["O", "4a", 0.2271, 0.0422, 0.4675], ["O", "4a", 0.3553, 0.1282, 0.7337], ["O", "4a", 0.4316, 0.3285, 0.8544], ["N", "4a", 0.0223, 0.1276, 0.0672], ["N", "4a", 0.2691, 0.1275, 0.5541], ["N", "4a", 0.3418, 0.1137, 0.2346]], "relaxed_in": "r²SCAN+rVV10", "before_relaxation": {"source": "a measured one from the Crystallography Open Database", "space_group": "Cc", "cell": {"a": 13.611, "b": 12.687, "c": 10.03, "beta": 132.69}, "sites": [["C", "4a", 0, 0.0101, 0], ["C", "4a", 0.0027, 0.3036, 0.0305], ["C", "4a", 0.1176, 0.382, 0.7461], ["C", "4a", 0.156, 0.474, 0.8404], ["C", "4a", 0.2017, 0.3293, 0.7377], ["C", "4a", 0.2795, 0.4834, 0.4241], ["C", "4a", 0.3186, 0.2171, 0.164], ["C", "4a", 0.327, 0.3709, 0.8259], ["C", "4a", 0.3659, 0.4665, 0.9167], ["C", "4a", 0.3722, 0.3062, 0.2639], ["C", "4a", 0.444, 0.1115, 0.4191], ["C", "4a", 0.468, 0.2991, 0.4552], ["H", "4a", 0.0078, 0.006, 0.9109], ["H", "4a", 0.0334, 0.3544, 0.6865], ["H", "4a", 0.0654, 0.3128, 0.1557], ["H", "4a", 0.0692, 0.0343, 0.6015], ["H", "4a", 0.087, 0.126, 0.1805], ["H", "4a", 0.0995, 0.4922, 0.3482], ["H", "4a", 0.1748, 0.2664, 0.6737], ["H", "4a", 0.2548, 0.2224, 0.0382], ["H", "4a", 0.3049, 0.42, 0.4865], ["H", "4a", 0.317, 0.068, 0.1651], ["H", "4a", 0.3463, 0.3716, 0.2073], ["H", "4a", 0.394, 0.2632, 0.7781], ["H", "4a", 0.4671, 0.0443, 0.4692], ["O", "4a", 0.2245, 0.1975, 0.4496], ["O", "4a", 0.2266, 0.0287, 0.453], ["O", "4a", 0.3465, 0.1143, 0.7028], ["O", "4a", 0.4176, 0.3224, 0.8286], ["N", "4a", 0.0243, 0.1175, 0.063], ["N", "4a", 0.2645, 0.1144, 0.5334], ["N", "4a", 0.3542, 0.1223, 0.2397]]}}, "measured": ["Measured at 295 K: a = 13.611 Å, b = 12.687 Å, c = 10.030 Å and β = 132.69° (Gao and Ng, Acta Crystallographica E, 2012; COD 2236024). The relaxed volume is 7.1% smaller. In the measured cell, the relaxed fractional coordinates put every atom but H within 0.24 Å of its measured place, and every H within 0.43 Å. A measured place of H is often rough, above all where it was found with X-rays, which hardly see H and put it too near the atom that it is bonded to."], "notes_on_the_results": {"notes": ["DFT reaches this structure both by itself and after a learned potential has taken the relaxation's first steps. No distortion of lower symmetry was looked for, except any that an order of spins or orbitals brings, so the crystal may be unstable against one.", "Its volume ends 7% smaller and its cell's c ends 8% shorter than in the measured structure from which it began. The calculation leaves out thermal and zero-point expansion.", "The strongest bonds, judged by their lengths, form separate C₁₂H₁₃ON₂ and NO₃ groups, and the shortest contact between those is H–O at 1.74 Å. Between atoms other than H it is O–O at 2.74 Å.", "No moments survive from a start with parallel spins.", "The band gap is indirect, from a point near k = (0.34, 0, 0.02) to a point near k = (0.12, 0, −0.49). The least direct gap lies at the zone-boundary point k = (0.5, 0.5, 0). Here k is in the reciprocal axes of the conventional cell."]}, "run_times": {"relaxation_and_ground_state": ["The learned potential PET-MAD, first guess at the structure, which DFT may not use (64 atoms): 33 s on 4 vCPUs (Intel Xeon).", "r²SCAN+rVV10 single point, 2 runs (64 atoms, 16 k-points, spin-polarised): 23 to 27 s each on 16 vCPUs (Intel Xeon).", "r²SCAN+rVV10 relaxation, 5 runs (64 atoms): from 14 s (16 k-points, 2 steps) to 47 s (16 k-points, 14 steps) on 16 vCPUs (Intel Xeon), summing to 2.4 min.", "r²SCAN+rVV10 single point with band energies, 3 runs (64 atoms, 16 k-points): from 12 s (bands at 17 k-points) to 54 s (bands at 51 k-points) on 16 vCPUs, summing to 1.8 min.", "Together these used 82 vCPU-minutes."]}}